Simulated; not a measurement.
{"formula": "Mg2Rh2Ge3", "space_group": "C2/m", "property": "optical response and colour of a metal", "method": {"name": "r²SCAN", "program": "dft", "known_error": "In our tests on 21 metals, its reflectance near 633 nm missed the measured one by 4 percentage points in the median, but by 19 to 28 in copper, TiN and AuAl₂, and in an earlier test by 38 in VN."}, "notes": ["The spectrum is that of independent particles, without local fields or spin–orbit coupling. The free electrons' damping isn't calculated, but taken as 0.1 eV. The transitions between bands are smeared by 0.1 eV, and their lifetimes, which would smooth peaks and dips, are left out.", "A reflectance is a flat surface's at normal incidence, and the colour is that of its mirror reflection in daylight. They and ε are means over polarisations. The film is free-standing and has that mean ε, and the sunlight is AM1.5G. The sphere is far smaller than the wavelength, and a value for a range is a mean over photon energy.", "The lowest plasmon is taken as the first energy at which ε₁ rises through zero with an ε₂ under 2, or under 5 if that zero is sharp. The strongest peak of energy loss can lie far higher. Over 8 eV ε₁ often grazes zero, so the plasmon can be many eV wide, and another zero could have counted. Its energy hasn't been tested against measurement."], "structure": {"cell": {"a": 9.453, "b": 3.927, "c": 6.806, "beta": 112.96}, "sites": [["Mg", "4i", 0.3373, 0, 0.194], ["Rh", "4i", 0.3727, 0, 0.7866], ["Ge", "2a", 0, 0, 0], ["Ge", "4i", 0.1269, 0, 0.462]], "relaxed_in": "r²SCAN", "starting_structure": "a calculated one from the Alexandria database"}, "values": {"unscreened_plasma_energy_of_free_electrons_eV": 4.83, "least_unscreened_plasma_energy_over_polarisations_eV": 4.17, "polarisation_of_plasmon_and_onset": "in the direction in which the crystal conducts best", "lowest_plasmon_eV": 17.79, "interband_onset_eV": null, "reflectance_percent": {"450 nm": 45, "550 nm": 48, "633 nm": 48, "650 nm": 48}, "permittivity_at_633_nm": {"ε1": 2.6, "ε2": 16}, "interband_ε2": {"0.5 eV": 44, "0.75 eV": 32, "1 eV": 26, "1.25 eV": 18, "1.5 eV": 15, "2 eV": 16, "3 eV": 13, "5 eV": 9.3}, "colour_CIELAB": {"L*": 74, "a*": -1, "b*": 3, "C*": 3}, "sunlight_absorbed_by_an_opaque_piece_percent": 45, "daylight_through_a_10_nm_film_percent": 29, "width_of_hyperbolic_range_eV": 0.0, "absorption_of_a_small_sphere_in_water_um2_per_um3": {"400 to 700 nm": 16, "700 to 1350 nm": 7.4}, "mean_interband_ε2_from_800_to_2500_nm": 26}, "ground_state": {"method": "r²SCAN", "program": "dft", "energy_above_hull_meV_per_atom": 59, "magnetic_order": "none"}, "notes_on_the_results": {"notes": ["The free electrons' plasma energy is 4.83 eV (5.4 along b, 4.8 at 11° from c and 4.2 at 12° from a). The plasmon is given for light polarised in the direction in which the crystal conducts best. That polarisation's ε₁ first rises through zero at 3.10 eV, but with an ε₂ of 12 that is too damped to count as a plasmon. The lowest zero that is sharp, or has little loss, is the plasmon at 17.79 eV.", "For light polarised in the direction in which the crystal conducts best, the ε₂ of the transitions between bands is already over 1 at 0.3 eV, the lowest energy that is looked at, so no onset is given. A clear window, in which it stays under 1 just above the plasmon, is looked for only where the plasmon lies under 5 eV.", "At 633 nm, by axis, ε is −1.3 + 16i along b, 2.3 + 14i at 8° from c and 6.8 + 18i nearly perpendicular to the bc plane. Depending on the polarisation, the reflectance runs from 42 to 52%, a contrast of 10 points.", "The absorption of a small sphere of it in water has no strong, clear peak between 0.5 and 5 eV, but rises to 54 μm² per μm³ by 5 eV. The sphere's plasmon needs ε₁ near −3.5 and a small ε₂.", "From 1.30 eV to 3.09 eV, ε₁ is negative for one polarisation and positive for another, and that is the widest of several such stretches. But to count as hyperbolic it has to be larger in size than ε₂ in both, and no such range is 0.05 eV wide. Within that stretch it comes nearest at 1.54 eV, where ε is −5.3 + 18i along b and 4.3 + 15i at 50° from a."]}, "run_times": {"this_property": ["r²SCAN single point with independent-particle optics (7 atoms, 525 k-points, 95 bands, k·p interpolation between the k-points): 97 s on 4 vCPUs (AMD EPYC)."]}}